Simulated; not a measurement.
{"material": "amorphous SiO₂/largely crystalline HfO₂ with an oxide layer of 75% Nb and 25% Ca", "family": "dipole layers between amorphous silica and largely crystalline hafnia", "design": {"dopant": "Ca", "codopant": "Nb", "share": 75}, "added_cations_1e14_per_cm2": {"Ca": 1.81, "Nb": 5.44}, "method": "Learned potentials made this structure. NEP89 quenched the two films, and PET-MAD relaxed them, and then, with every mass set to 25 u, melted the middle of the stack at 5000 K, held it at 3200 K for 4.5 ps, cooled it to 1400 K in 9 ps and then to 100 K, and relaxed it. r²SCAN at 500 eV (PAW, Γ point, dipole correction) then relaxed it for up to 12 steps, towards 0.12 eV/Å. Atoms tagged 0 stayed where the potentials put them, and those tagged 2 moved as one body. The undoped stacks' and crystalline oxides' values were calculated beforehand in the DFT code, with the same PAW files. A threshold shift is the vacuum step of a blank, which is the same stack with a layer of HfO₂, less this stack's.", "check_against_measurements": "This method missed its check: for six elements, differences between mean shifts were 0.32 V off, where 0.25 was allowed and predicting no change gives 0.44. That supports a large change's direction, and not its size. The other quantities are unchecked. No measured shift was compared for Ca. No measured shift was compared for Nb.", "limits": "There is no silicon channel, gate metal or fixed charge, and the layer was put at the interface by hand. The potentials have no explicit long-range electrostatics. PET-MAD's energies favour large dipoles more than r²SCAN's do, so it probably exaggerates differences between layers. The slab's free faces can set its gap. The melt's height is fixed by an assumed volume for each oxide, which the added thickness mostly repeats.", "note": "This is one small glass. Its step scatters from glass to glass by 0.6 to 1.2 V, depending on the layer, so only the mean of many is a prediction. A state's shares are as the DFT code divides it among the atoms, and another division would give other shares.", "zero_of_the_shifts": "The blank only adds HfO₂ to HfO₂, which should shift nothing, yet its vacuum step lies 0.26 ± 0.05 V from that of the stack with no layer, for an unknown cause. So the zero of these shifts is unsure by about that much, and those from the blank were mostly more negative than the measured ones.", "threshold_shift_of_all_cells_V": {"mean": -0.289, "standard_error": 0.073, "cells": 126, "mean_from_the_stack_with_no_layer": -0.029}, "r2SCAN": {"vacuum_step_hafnia_less_silica_eV": 0.13, "slab_gap_eV": 2.802, "highest_filled_state_shares": {"Si": 0.0, "O": 0.95, "Hf": 0.05, "Nb": 0.0, "Ca": 0.0}, "lowest_empty_state_shares": {"Si": 0.01, "O": 0.32, "Hf": 0.02, "Nb": 0.65, "Ca": 0.0}, "threshold_shift_V": -1.746, "largest_force_left_eV_per_angstrom": 0.087, "dopants": {"Ca": {"effective_coordination_number": 4.41, "oxygen_bond_angstrom": 2.289, "share_of_its_oxygens_on_Si": 0.4, "share_of_its_oxygens_on_Hf": 0.7}, "Nb": {"effective_coordination_number": 4.88, "oxygen_bond_angstrom": 1.941, "share_of_its_oxygens_on_Si": 0.27, "share_of_its_oxygens_on_Hf": 0.62}}, "Si_O_Si_bridges": 41, "oxygens_on_one_Si": 13, "O_O_bonds": 0}, "structure_from_the_learned_potentials": {"cell_angstrom": [10.5, 10.5, 29.0], "elements": "Si O Si O O O O O O Si O O O O Si Si O Si O Si O O O O Si O Si Si O O Si O O Si Si Si O O O Si O Si O O O Si Si Si Si O O O O O O O O O O O Si Si O O Si O O Si O O O O Hf O O O O O O O O O O O Hf Hf Hf O Hf O O O O O Hf Hf O O Hf O Hf O O O Hf O O O O Hf Hf O O Hf O O O O Hf Hf O O Hf Hf O O Hf O O Hf O O O Hf Hf O O O Hf O Hf O Hf O Nb O O O Nb O O Ca O Nb O Nb O Ca O O O O O O O O O Nb Nb", "tags": "1110101011001010111000011000011000001001101011011110011011100010000111001111212221121112122211122121222212112221222121112112111221111221122122221111111111111111111111111", "positions_angstrom": [[6.626, 9.05, 10.825], [10.283, 0.835, 9.957], [1.029, 8.651, 12.718], [9.895, 1.526, 5.98], [7.654, 2.946, 13.4], [2.95, 8.216, 5.258], [3.621, 1.089, 11.707], [3.954, 6.67, 8.682], [8.348, 0.93, 11.821], [8.96, 0.055, 16.036], [7.539, 0.433, 5.211], [5.524, 9.154, 5.182], [0.376, 7.54, 18.274], [8.316, 4.594, 7.623], [9.399, 0.005, 11.018], [4.426, 3.384, 8.505], [10.009, 3.663, 14.958], [6.98, 5.294, 8.313], [1.843, 2.386, 10.253], [0.412, 2.685, 6.522], [1.203, 8.597, 7.169], [1.874, 0.763, 8.147], [1.94, 2.366, 6.106], [7.42, 5.536, 9.849], [8.431, 5.129, 11.051], [10.326, 4.081, 5.958], [7.068, 9.426, 5.653], [8.041, 10.284, 8.252], [0.317, 2.795, 8.151], [5.513, 9.85, 11.688], [0.084, 2.304, 14.407], [9.375, 7.399, 7.203], [2.1, 6.208, 6.752], [9.219, 7.242, 5.586], [4.06, 9.236, 5.912], [2.875, 1.327, 6.957], [7.473, 0.569, 15.602], [3.12, 4.274, 8.177], [8.546, 5.795, 5.26], [8.698, 2.466, 12.28], [7.664, 8.344, 11.757], [1.636, 7.568, 5.979], [7.703, 5.428, 12.468], [5.764, 4.244, 8.152], [8.706, 3.509, 11.038], [3.234, 2.502, 11.06], [8.265, 1.59, 6.088], [5.14, 7.701, 8.302], [0.55, 6.833, 10.365], [4.427, 2.999, 10.074], [7.924, 9.994, 9.891], [0.289, 7.352, 5.053], [3.415, 0.221, 5.913], [10.205, 2.245, 12.833], [6.346, 6.71, 7.713], [9.588, 9.929, 7.916], [8.854, 6.515, 16.414], [5.81, 8.401, 9.602], [10.367, 9.641, 11.97], [7.849, 1.303, 7.667], [10.303, 8.498, 7.966], [2.657, 5.803, 8.226], [1.514, 6.008, 9.362], [7.112, 9.356, 7.285], [8.732, 4.411, 6.079], [4.313, 8.902, 7.463], [8.168, 8.371, 5.051], [0.936, 1.67, 9.147], [2.462, 9.465, 13.108], [10.421, 8.085, 9.514], [4.19, 2.051, 7.603], [7.878, 3.098, 5.586], [6.781, 6.289, 16.642], [4.142, 5.949, 20.361], [5.764, 8.971, 19.773], [9.012, 0.039, 17.68], [0.668, 4.295, 23.948], [9.228, 8.854, 19.63], [4.17, 4.295, 23.948], [0.669, 9.544, 23.948], [9.421, 1.886, 21.939], [2.612, 5.222, 14.283], [0.752, 6.02, 20.362], [7.669, 9.543, 23.948], [5.544, 0.784, 15.985], [0.103, 7.716, 16.047], [7.511, 9.648, 18.854], [4.171, 9.544, 23.948], [4.085, 9.626, 18.707], [5.92, 9.861, 22.128], [5.918, 1.888, 21.939], [9.421, 9.86, 22.128], [2.211, 0.836, 18.224], [4.11, 10.13, 16.752], [2.492, 6.823, 19.544], [2.419, 8.393, 23.519], [4.166, 7.103, 23.886], [0.753, 5.649, 16.275], [9.42, 3.144, 23.521], [6.039, 0.515, 18.146], [4.17, 5.728, 22.418], [7.672, 4.294, 23.949], [7.672, 7.102, 23.889], [4.171, 1.854, 23.895], [0.47, 9.623, 18.705], [2.419, 4.613, 22.13], [3.202, 3.61, 16.201], [1.705, 2.232, 14.471], [9.421, 4.608, 22.126], [5.92, 3.143, 23.522], [9.421, 8.393, 23.519], [5.953, 5.232, 18.273], [0.67, 7.102, 23.892], [4.171, 0.482, 22.423], [2.414, 7.139, 21.934], [4.094, 0.651, 20.25], [0.671, 1.853, 23.894], [7.432, 3.128, 19.692], [5.807, 6.938, 19.708], [9.522, 6.821, 19.759], [2.422, 1.891, 21.94], [5.481, 2.697, 16.805], [9.417, 3.226, 19.518], [2.42, 3.145, 23.523], [0.777, 0.584, 20.275], [4.678, 5.742, 16.25], [9.564, 4.565, 16.652], [5.921, 4.611, 22.13], [5.921, 7.137, 21.936], [5.996, 1.844, 19.804], [1.07, 3.196, 19.74], [9.38, 5.048, 18.725], [4.126, 3.003, 19.212], [7.671, 0.478, 22.421], [0.669, 5.73, 22.418], [9.61, 2.784, 17.683], [4.159, 7.621, 18.476], [7.67, 1.852, 23.89], [0.671, 0.481, 22.422], [7.642, 6.228, 20.316], [7.672, 5.728, 22.419], [9.423, 7.136, 21.936], [5.92, 8.394, 23.518], [2.421, 9.865, 22.131], [4.204, 10.35, 13.046], [7.513, 4.433, 15.862], [2.258, 8.896, 19.438], [5.406, 9.704, 14.343], [3.237, 3.512, 14.197], [6.629, 6.52, 14.62], [3.037, 3.507, 12.295], [2.147, 0.451, 15.924], [0.413, 8.009, 14.032], [4.524, 4.049, 17.64], [4.172, 1.354, 14.387], [2.724, 5.932, 16.156], [7.499, 0.526, 20.313], [7.405, 8.559, 13.926], [0.71, 9.548, 16.75], [8.97, 9.013, 15.521], [2.789, 5.371, 18.064], [1.367, 7.528, 11.58], [7.02, 7.764, 17.983], [9.851, 5.897, 10.897], [2.328, 7.663, 15.972], [5.156, 4.012, 13.987], [10.095, 0.979, 15.248], [6.884, 4.642, 14.045], [2.251, 1.823, 19.81]]}, "structure_after_r2SCAN": {"cell_angstrom": [10.5, 10.5, 29.0], "elements": "Si O Si O O O O O O Si O O O O Si Si O Si O Si O O O O Si O Si Si O O Si O O Si Si Si O O O Si O Si O O O Si Si Si Si O O O O O O O O O O O Si Si O O Si O O Si O O O O Hf O O O O O O O O O O O Hf Hf Hf O Hf O O O O O Hf Hf O O Hf O Hf O O O Hf O O O O Hf Hf O O Hf O O O O Hf Hf O O Hf Hf O O Hf O O Hf O O O Hf Hf O O O Hf O Hf O Hf O Nb O O O Nb O O Ca O Nb O Nb O Ca O O O O O O O O O Nb Nb", "tags": "1110101011001010111000011000011000001001101011011110011011100010000111001111212221121112122211122121222212112221222121112112111221111221122122221111111111111111111111111", "positions_angstrom": [[6.602, 9.09, 10.827], [10.268, 0.863, 9.943], [1.028, 8.698, 12.676], [9.895, 1.526, 5.98], [7.576, 3.02, 13.36], [2.95, 8.216, 5.258], [3.611, 1.16, 11.698], [3.954, 6.67, 8.682], [8.328, 0.972, 11.816], [8.934, 0.285, 15.959], [7.539, 0.433, 5.211], [5.524, 9.154, 5.182], [0.345, 7.776, 18.191], [8.316, 4.594, 7.623], [9.38, 0.05, 11.013], [4.426, 3.384, 8.505], [9.922, 3.906, 14.843], [6.972, 5.306, 8.302], [1.847, 2.416, 10.236], [0.412, 2.685, 6.522], [1.203, 8.597, 7.169], [1.874, 0.763, 8.147], [1.94, 2.366, 6.106], [7.409, 5.607, 9.821], [8.414, 5.164, 11.017], [10.326, 4.081, 5.958], [7.068, 9.426, 5.653], [8.041, 10.284, 8.252], [0.317, 2.795, 8.151], [5.508, 9.909, 11.685], [0.032, 2.541, 14.333], [9.375, 7.399, 7.203], [2.1, 6.208, 6.752], [9.219, 7.242, 5.586], [4.06, 9.236, 5.912], [2.875, 1.327, 6.957], [7.437, 0.772, 15.531], [3.12, 4.274, 8.177], [8.546, 5.795, 5.26], [8.619, 2.532, 12.243], [7.67, 8.4, 11.735], [1.636, 7.568, 5.979], [7.732, 5.511, 12.436], [5.764, 4.244, 8.152], [8.596, 3.535, 10.967], [3.227, 2.571, 11.056], [8.265, 1.59, 6.088], [5.138, 7.703, 8.309], [0.548, 6.832, 10.357], [4.441, 3.013, 10.068], [7.899, 10.035, 9.882], [0.289, 7.352, 5.053], [3.415, 0.221, 5.913], [10.144, 2.392, 12.768], [6.332, 6.717, 7.687], [9.588, 9.929, 7.916], [8.828, 6.726, 16.361], [5.797, 8.411, 9.608], [10.364, 9.683, 11.934], [7.849, 1.303, 7.667], [10.303, 8.498, 7.966], [2.657, 5.803, 8.226], [1.52, 6.012, 9.358], [7.112, 9.356, 7.285], [8.732, 4.411, 6.079], [4.313, 8.902, 7.463], [8.168, 8.371, 5.051], [0.939, 1.68, 9.15], [2.453, 9.516, 13.033], [10.412, 8.076, 9.504], [4.19, 2.051, 7.603], [7.878, 3.098, 5.586], [6.741, 6.493, 16.578], [4.099, 6.182, 20.275], [5.744, 9.195, 19.696], [8.983, 0.258, 17.598], [0.628, 4.538, 23.865], [9.196, 9.086, 19.548], [4.13, 4.538, 23.865], [0.63, 9.787, 23.866], [9.382, 2.129, 21.856], [2.623, 5.448, 14.184], [0.713, 6.265, 20.276], [7.63, 9.786, 23.865], [5.512, 1.002, 15.954], [0.073, 7.933, 16.01], [7.485, 9.873, 18.779], [4.131, 9.786, 23.865], [4.053, 9.856, 18.643], [5.881, 10.104, 22.046], [5.878, 2.131, 21.856], [9.381, 10.103, 22.045], [2.172, 1.08, 18.166], [4.051, 10.378, 16.701], [2.45, 7.057, 19.469], [2.379, 8.636, 23.436], [4.127, 7.346, 23.803], [0.741, 5.84, 16.196], [9.381, 3.387, 23.438], [6.01, 0.732, 18.063], [4.13, 5.972, 22.335], [7.632, 4.537, 23.866], [7.632, 7.345, 23.806], [4.132, 2.097, 23.812], [0.446, 9.863, 18.631], [2.38, 4.856, 22.047], [3.158, 3.812, 16.122], [1.652, 2.491, 14.399], [9.381, 4.851, 22.043], [5.88, 3.386, 23.439], [9.381, 8.636, 23.437], [5.907, 5.456, 18.202], [0.63, 7.345, 23.81], [4.132, 0.724, 22.34], [2.374, 7.382, 21.852], [4.059, 0.881, 20.167], [0.631, 2.096, 23.811], [7.405, 3.359, 19.613], [5.762, 7.17, 19.636], [9.48, 7.057, 19.68], [2.382, 2.134, 21.857], [5.412, 2.91, 16.762], [9.395, 3.453, 19.46], [2.38, 3.388, 23.44], [0.728, 0.823, 20.19], [4.644, 5.952, 16.162], [9.552, 4.773, 16.592], [5.882, 4.854, 22.047], [5.881, 7.38, 21.854], [5.975, 2.077, 19.728], [1.046, 3.446, 19.7], [9.349, 5.268, 18.657], [4.084, 3.24, 19.159], [7.632, 0.722, 22.338], [0.63, 5.973, 22.336], [9.633, 3.001, 17.627], [4.122, 7.856, 18.396], [7.63, 2.095, 23.808], [0.632, 0.724, 22.339], [7.601, 6.476, 20.22], [7.632, 5.971, 22.336], [9.384, 7.379, 21.854], [5.88, 8.637, 23.436], [2.381, 10.108, 22.048], [4.173, 10.446, 13.052], [7.491, 4.608, 15.838], [2.222, 9.124, 19.366], [5.37, 9.833, 14.349], [3.223, 3.727, 14.145], [6.631, 6.662, 14.544], [3.039, 3.636, 12.23], [2.099, 0.764, 15.906], [0.401, 8.083, 13.989], [4.463, 4.291, 17.592], [4.119, 1.494, 14.328], [2.697, 6.164, 16.067], [7.461, 0.756, 20.225], [7.386, 8.73, 13.897], [0.704, 9.782, 16.676], [8.984, 9.249, 15.425], [2.766, 5.58, 17.983], [1.354, 7.546, 11.562], [6.967, 8.014, 17.853], [9.86, 5.873, 10.858], [2.312, 7.893, 15.935], [5.15, 4.173, 13.962], [10.063, 1.23, 15.203], [6.894, 4.766, 14.018], [2.215, 2.067, 19.753]]}, "run_times": ["melt and quench of 2 cells with the learned potential PET-MAD, 64 runs (169 atoms): 3,051 to 6,367 s each on 4 vCPUs (AMD EPYC).", "r²SCAN relaxation, 128 runs (169 atoms): 98 to 828 s each on 16 vCPUs (AMD EPYC, Intel Xeon).", "HSE06 single point, 3 runs (169 atoms): 492 to 898 s each on 16 vCPUs (AMD EPYC, Intel Xeon)."]}